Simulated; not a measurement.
{"formula": "CsPbBr3", "space_group": "Pnma", "property": "the electronic and static permittivities, Born charges and optical vibrations at Γ", "method": {"name": "the dielectric response, starting from the crystal as relaxed in PBE0", "program": "our DFT code", "run_in": "PBE0", "by_quantity": ["birefringence: PBE0, of the electrons alone, at long wavelengths; in size", "refractive index: PBE0, of the electrons alone, at long wavelengths"], "in_general": "Perturbation theory gives the electronic permittivity and, except in most magnets, the Born charges. Where it can't take the ground state's functional, another stands in. Harmonic vibrations give the ions' part. Against measurements, r²SCAN's electronic permittivity was typically 5% off (HSE06's 2%), at worst 31% high or 66% low, and the top frequency 3%. Across 120 crystals, r²SCAN's static permittivity was typically 4% off below 20, and 21% above. Our DFT code gives the electrons' response and force constants. A repeat uses VASP. Our own scripts take slopes where runs give only forces or Berry phases, impose symmetry and sum rules, find the modes, and apply Gonze and Lee's formulas.", "caveats": ["Our DFT code calculated the response to a field and the vibrations at Γ by perturbation theory in PBE0, for the relaxed crystal. The force constants come from a coarser k-mesh than usual, and are corrected by the change that r²SCAN shows between the two. The field's k-mesh was a little too coarse. So the response is corrected by two thirds of the change that r²SCAN shows from that mesh to a converged one, since HSE06's electronic permittivity changed by about that share in our tests."]}, "structure": {"cell": {"a": 8.486, "b": 11.831, "c": 8.196}, "sites": [["Cs", "4c", 0.0579, 0.25, 0.4838], ["Pb", "4a", 0, 0, 0], ["Br", "4c", 0.4854, 0.25, 0.5725], ["Br", "8d", 0.2058, 0.538, 0.703]], "relaxed_in": "PBE0", "starting_structure": "a measured one from the Crystallography Open Database"}, "values": {"electronic_permittivity": 3.81, "static_permittivity": 31.7, "refractive_index": 1.953, "birefringence": 0.025, "lowest_optical_vibration_at_Γ_in_cm⁻¹": 20, "highest_vibration_at_Γ_without_the_longitudinal_shift_in_cm⁻¹": 149, "highest_vibration_at_Γ_with_the_longitudinal_shift_in_cm⁻¹": 149}, "notes_on_the_results": {"notes": ["Our DFT code calculated the response to a field and the vibrations at Γ by perturbation theory in PBE0, for the relaxed crystal. The force constants come from a coarser k-mesh than usual, and are corrected by the change that r²SCAN shows between the two. The field's k-mesh was a little too coarse. So the response is corrected by two thirds of the change that r²SCAN shows from that mesh to a converged one, since HSE06's electronic permittivity changed by about that share in our tests. Uncorrected, its mean is 3.73.", "Electronic permittivity ε∞, with the ions held: 3.83 along a, 3.85 along b and 3.76 along c, with a mean of 3.81. Well below the gap and above the vibrations, the mean gives a refractive index of 1.953, and the birefringence is 0.025.", "Born charges in e, as means over directions: Cs +1.28, Pb +3.96, Br1 −1.76 (principal values −3.73, −0.83 and −0.71), Br2 −1.74 (principal values −3.64, −0.80 and −0.78).", "Static permittivity, with the ions free and the cell held: 34.2 along a, 30.0 along b and 30.8 along c, with a mean of 31.7. Of the 27.9 that the ions add to the mean, 7.02 comes from the vibration at 46 cm⁻¹ (kinetic energy 61% Br, 25% Pb and 14% Cs), 5.97 from that at 51 cm⁻¹ (79% Br and 16% Cs) and 4.21 from that at 53 cm⁻¹ (87% Br). The lowest vibration that adds 0.1 or more is at 25 cm⁻¹ (53% Pb and 44% Br), and adds 0.26. The polar vibrations' mean frequency, weighted by what each adds and taken over inverse squares, is 46 cm⁻¹.", "Optical vibrations at Γ, without the longitudinal shift, run from 20 to 149 cm⁻¹, and number 57. The lowest one's kinetic energy is 42% Br, 34% Pb and 25% Cs, and the highest one's 100% Br. With the field that a long polar wave brings, the polar vibrations reach 143 cm⁻¹ at most, so the highest frequency is still the 149 of one that isn't polar."]}, "run_times": {"this_calculation": ["Our DFT code, PBE0 DFPT Γ-point phonons with their ground state (20 atoms, 4 k-points): 17 min on 32 vCPUs (AMD EPYC).", "Our DFT code, r²SCAN DFPT Γ-point phonons with their ground state, 2 runs (20 atoms): 2.0 min (4 k-points) and 5.1 min (24 k-points) on 16 vCPUs (AMD EPYC).", "Our DFT code, PBE0 single point (20 atoms, 8 k-points): 3.1 min on 16 vCPUs (AMD EPYC).", "Our DFT code, PBE0 DFPT permittivity and Born charges with their ground state (20 atoms, 8 k-points): 9.2 min on 32 vCPUs (AMD EPYC).", "Our DFT code, r²SCAN DFPT permittivity and Born charges with their ground state, 2 runs (20 atoms): 79 s (8 k-points) and 4.7 min (24 k-points, 384-point k-mesh for the field's response in a reduced basis) on 16 vCPUs (AMD EPYC).", "Together these used 18 vCPU-hours."]}}